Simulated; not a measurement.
{"formula": "C8H10N4O4", "space_group": "P-1", "property": "band gap", "method": {"name": "HSE06, without phonons or spin–orbit coupling, but for the values that name the coupling", "program": "dft", "known_error": ""}, "notes": ["Coordinates of k are in the reciprocal axes of the conventional cell."], "values": {"band_gap_eV": 3.74, "gap_type": "direct", "valence_top_at": "zone-boundary point k = (0, 0, 0.5)", "conduction_bottom_at": "zone-boundary point k = (0, 0, 0.5)", "least_direct_gap_eV": 3.74, "band_gap_with_spin_orbit_eV": 3.74}, "structure": {"cell": {"a": 8.17, "b": 8.052, "c": 8.391, "alpha": 111.45, "beta": 99.7, "gamma": 109.91}, "sites": [["C", "2i", 0.0406, 0.1986, 0.2985], ["C", "2i", 0.1095, 0.7686, 0.6362], ["C", "2i", 0.1513, 0.3926, 0.9179], ["C", "2i", 0.1614, 0.8406, 0.5161], ["C", "2i", 0.2385, 0.2842, 0.9821], ["C", "2i", 0.3199, 0.644, 0.6269], ["C", "2i", 0.372, 0.7145, 0.5054], ["C", "2i", 0.3853, 0.2468, 0.9105], ["H", "2i", 0.0155, 0.7005, 0.8876], ["H", "2i", 0.0009, 0.3114, 0.8689], ["H", "2i", 0.0982, 0.9226, 0.4737], ["H", "2i", 0.192, 0.539, 0.0294], ["H", "2i", 0.1964, 0.4139, 0.8095], ["H", "2i", 0.2793, 0.0168, 0.1734], ["H", "2i", 0.3092, 0.8872, 0.2693], ["H", "2i", 0.3858, 0.5648, 0.672], ["H", "2i", 0.4791, 0.693, 0.4516], ["H", "2i", 0.4498, 0.876, 0.0825], ["O", "2i", 0.1306, 0.129, 0.3614], ["O", "2i", 0.2957, 0.8975, 0.1544], ["O", "2i", 0.4361, 0.3085, 0.8056], ["O", "2i", 0.4492, 0.1431, 0.9693], ["N", "2i", 0.0716, 0.254, 0.1669], ["N", "2i", 0.1878, 0.6696, 0.6916], ["N", "2i", 0.2026, 0.2214, 0.0988], ["N", "2i", 0.2919, 0.8122, 0.4497]], "relaxed_in": "r²SCAN+rVV10", "starting_structure": "a measured one from the Crystallography Open Database"}, "ground_state": {"method": "r²SCAN+rVV10", "program": "dft", "energy_above_hull_meV_per_atom": 236, "band_gap_eV": 2.83, "magnetic_order": "none"}, "notes_on_the_results": {"notes": ["The conduction bands are as low at a point near k = (0.09, 0.07, −0.53), to within 0.01 eV.", "Spin–orbit coupling doesn't change the gap in r²SCAN on this structure, and so is taken not to change HSE06's.", "The remaining notes are on the crystal's structure and ground state.", "Its volume ends 6% smaller than in the measured structure from which it began. The calculation leaves out thermal and zero-point expansion."]}, "run_times": {"this_property": ["HSE06 single point with band energies (52 atoms, 3×3×3 k-mesh, bands at 10 k-points): 26 s on 32 vCPUs (AMD EPYC).", "r²SCAN single point, 2 runs (52 atoms): 9 s (3×3×3 k-mesh) and 18 s (96 k-points) on 16 vCPUs (AMD EPYC).", "r²SCAN single point with band energies, 3 runs (52 atoms, 3×3×3 k-mesh): from 10 s (bands at 30 k-points) to 19 s (bands at 119 k-points) on 16 vCPUs, summing to 44 s.", "r²SCAN+SOC single point with band energies (52 atoms, 3×3×3 k-mesh, with a search for the band edges over many further k-points): 20 s on 16 vCPUs (AMD EPYC).", "Together these used 38 vCPU-minutes.", "Of these, the runs added for a study of the band edges with spin–orbit coupling (methods run: r²SCAN, r²SCAN+SOC) used 24 vCPU-minutes.", "A calculation may also rest on runs that weren't added for it."]}}